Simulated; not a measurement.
{"formula": "Li2BaNpF8", "space_group": "C2", "property": "effective masses", "method": {"name": "r²SCAN without spin–orbit coupling or phonons, as the bare bands' conductivity masses, averaged over each edge's carriers at 300 K", "program": "The DFT code and BoltzTraP2 26.3.1"}, "notes": ["A carrier's mass is the harmonic mean over directions.", "The distance to the next band is the least at one k-point, among the states within 0.1 eV of the edge.", "A density-of-states mass is that of one band with both spins which would hold as many carriers.", "The moments are held in their order, which a real crystal may have lost at 300 K. Another order, even of nearly the same energy, can halve or double a heavy mass.", "Values are capped at 50 mₑ. A heavier mass is only rough, and the interpolation's noise can make it far too light.", "In reality an actinide's 5f bands are much changed by spin–orbit coupling and by correlation, which are left out, so the figures for any edge that is made of them are only a rough guide.", "Coordinates of k are in the reciprocal axes of the conventional cell.", "The remaining notes are on the crystal's structure and ground state.", "A partly filled 5f shell has several states in r²SCAN, and a calculation can end in one that is up to 0.1 eV per atom above the lowest, with another gap and another ranking of the magnetic orders.", "The ground state's moments on neptunium are the spins alone, without the orbital moments that spin–orbit coupling brings. The real moments on neptunium, and their order, may be quite different, or they may vanish.", "r²SCAN puts the filled 5f levels of neptunium too high and the empty ones too low, so the real gap may be much wider than r²SCAN's, as it was by 1.5 to 2 eV in our tests of three dioxides.", "With spin–orbit coupling a gap in r²SCAN is usually too narrow, so it needn't be nearer the real one than the gap without.", "r²SCAN can choose the wrong magnetic order, or give one to a crystal that really has none."], "caution": "Some of these results are doubtful; see the notes after them.", "values": {"electron_mass_mₑ": "over 50", "electron_masses_by_direction_mₑ": {"at 2° from a": "over 50", "along b": "over 50", "at 2° from the normal to the ab plane": "over 50"}, "electron_density_of_states_mass_mₑ": 31, "effective_density_of_conduction_states_at_300_K_per_cm3": 4.3e+21, "conduction_bottom_at": "zone-boundary point k = (0.5, 0.5, 0)", "distance_to_the_next_conduction_band_of_its_spin_eV": 0.06, "distance_to_the_conduction_bottom_of_the_other_spin_eV": 0.8, "hole_mass_mₑ": "over 50", "hole_masses_by_direction_mₑ": {"at 12° from the normal to the ab plane": "over 50", "along b": "over 50", "at 12° from a": "over 50"}, "hole_density_of_states_mass_mₑ": 20, "effective_density_of_valence_states_at_300_K_per_cm3": 2.3e+21, "valence_top_at": "zone-boundary point k = (1, 0, −0.5)", "distance_to_the_next_valence_band_of_its_spin_eV": 0.14, "distance_to_the_valence_top_of_the_other_spin_eV": 2.62}, "structure": {"cell": {"a": 7.486, "b": 11.884, "c": 5.27, "beta": 134.04}, "sites": [["Li", "2a", 0, 0, 0], ["Li", "2b", 0, 0.2376, 0.5], ["Ba", "2a", 0, 0.4937, 0], ["Np", "2b", 0, 0.7469, 0.5], ["F", "4c", 0.1156, 0.9016, 0.8467], ["F", "4c", 0.1652, 0.305, 0.3828], ["F", "4c", 0.2215, 0.6786, 0.0511], ["F", "4c", 0.2278, 0.5861, 0.6049]], "relaxed_in": "r²SCAN", "starting_structure": "a calculated one from the Alexandria database"}, "ground_state": {"method": "r²SCAN", "program": "dft", "energy_above_hull_meV_per_atom": 22, "magnetic_order": "ferromagnetic", "kind_of_order_is_decided_in_this_method": false}, "notes_on_the_results": {"notes": ["Electrons, whose edge lies at the zone-boundary point k = (0.5, 0.5, 0): 170 mₑ at 2° from a, 1600 along b and 1900 at 2° from the normal to the ab plane, with a harmonic mean of 420. Their density-of-states mass, that of one band with both spins which would hold as many carriers as all their valleys do, is 30.7 mₑ. At the edge's own wavevector, the next band of its spin lies 0.09 eV higher. Among the states within 0.1 eV of the edge, that vertical distance falls to about 0.06 eV. The other spin's edge lies about 0.80 eV higher.", "Holes, whose edge lies at the zone-boundary point k = (1, 0, −0.5): 92 mₑ at 12° from the normal to the ab plane, 200 along b and 580 at 12° from a, with a harmonic mean of 170. Their density-of-states mass, that of one band with both spins which would hold as many carriers as all their valleys do, is 20.3 mₑ. At the edge's own wavevector, the next band of its spin lies 0.20 eV lower. Among the states within 0.1 eV of the edge, that vertical distance falls to about 0.14 eV. The other spin's edge lies about 2.62 eV lower.", "The gap of these bands, 1.71 eV, is well under HSE06's, 4.04, so their edges may be other states than the real ones, or have other shapes.", "The remaining notes are on the crystal's structure and ground state.", "The magnetic order is undecided, since the lowest states are too close to rank with confidence."], "on_the_method": {"known_error": "We have no test on magnets or on bands as narrow as its electrons' and holes', whose masses depend strongly on the functional, and whose real carriers often hop as small polarons."}}, "run_times": {"this_property": ["r²SCAN single point with band energies, 4 runs (12 atoms, 240 k-points, spin-polarised): from 59 s (bands at 40 k-points) to 95 s (bands at 320 k-points) on 16 vCPUs (Intel Xeon), summing to 5.2 min.", "BoltzTraP2, band interpolation and Boltzmann transport (12 atoms, 6 bands, 103 irreducible k-points): 7 s on 4 vCPUs (AMD EPYC).", "Together these used 84 vCPU-minutes."]}}